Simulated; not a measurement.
{"step": "Ta(NH2)Cp2* → Ta(NH2)(Cp)* + (Cp)*", "abbreviations": {"Cp": "cyclopentadienyl, C5H5"}, "face": "ε-TaN(10-11)", "about": "Part of a network of reactions for the thermal atomic layer deposition of TaN on itself. The slab was cut from the crystal at rev-vdW-DF2's lattice (a = 5.210, c = 2.913 Å), and is 9.2 Å thick, with its lowest 58% of atoms held and N outermost. In rev-vdW-DF2 it had the lowest surface energy of 12 endings with the film's own formula, of 4 low-index faces that aren't polar, each in its smallest cell. In rev-vdW-DF2's tests of this slab with Cl, CO and an adatom, a finer k-mesh than the energies' moved an energy of adsorption by up to 0.02 eV (0.7%), a wider cell (where the site was the same) by 0.006 eV (0.3%), and more held layers by 0.03 eV (1.1%), where the percentages are of those energies' mean size. Vibrations are taken on a rigid slab, so by the reduced mass the stretch of a bond to one of its N, other than H's, can be a quarter or more too low. The film is taken to be this form of the crystal, though it may grow in another, or be amorphous.", "method": "Plane-wave PAW DFT in our DFT code. rev-vdW-DF2 made the structures and vibrations, from starts that learned potentials proposed, and r²SCAN+rVV10, optB88-vdW and RPBE are single points on those structures. optB88-vdW is close kin to rev-vdW-DF2, so their agreement shows little, and RPBE has no dispersion, so it binds large fragments too weakly. A star marks what is adsorbed. Each fragment is alone in its cell on a clean face, where a film that grows is crowded and rough. Energies are electronic, with no zero-point energy unless they say so. The slab is Ta84N84, with its lowest 98 atoms held, in a cell of 1.96 nm² by 27.5 Å, with a dipole correction. Its k-mesh is 2×2 shifted for structures and 2×2 shifted for energies, which are extrapolated from a Gaussian smearing of 0.2 eV. Each energy had a search for lower electronic states. rev-vdW-DF2's also tested for a magnet, and the other methods have spin only where it found one. Wavenumbers are with the slab held still, so by the reduced mass the stretch of a bond to one of its atoms is too low, by up to about half where that atom is much the lighter. Reactants and products are each at their lowest found, and apart, from runs that aren't among those timed here. Atoms count as bonded within 1.22 times the sum of their covalent radii plus 0.1 Å, and hollows of different stacking aren't told apart.", "search": "The learned potential PET-MAD began 32 scans, and refined the lowest, which it also tried at 24 other places. Another learned potential climbed from 32 copies of the lowest tops. DFT tried 2 of the lowest paths, and a lower one may exist. Moves between sites and conformers are taken to be faster than the step. One calculator jumped between all these structures, which is the likely cause of any warning on its trajectory's energy.", "known_errors": ["Against 15 barriers of small molecules on Ru, Rh, Ir and NiAl, derived from measurements (three are those of functionals that match molecular beams, one of them RPBE), the mean absolute error was 0.41 eV (46% of the mean size) in rev-vdW-DF2, 0.50 (55%) in r²SCAN+rVV10, 0.35 (39%) in optB88-vdW and 0.16 (18%) in RPBE. On average rev-vdW-DF2 put the 7 from the gas 0.56 eV (77%) too low, the 5 splittings on the surface 0.29 eV (31%) too low and the 3 recombinations 0.28 eV (22%) too high. In rev-vdW-DF2, 29 differences between them of over 0.2 eV (0.87 on average) were 58% off, and 86% had the right sign. So rev-vdW-DF2 missed our pass mark (0.2 eV and 25%, with differences under 50% off and 85% right in sign). RPBE met it. Trends between faces are barely tested. No measured case had a halogen, a precursor or a large ligand, or was on Mo or a silicide.", "In all 26 whole reactions that were checked against tabulated enthalpies (of metal halides, carbonyls and RuO₄), all four methods put the way from the gaseous precursor to the film too far uphill, by a mean 1.6 to 1.9 eV a molecule (47% to 57% of the mean size). Their spread doesn't show this error, and how it's shared among the steps is unknown.", "A random 162 steps were searched again on PET-MAD alone, about three times as hard and from another seed. In rev-vdW-DF2 its top was over 0.1 eV lower (about 14% of a typical barrier) in 24, and that much higher in 11. Only 10 of the lower ones were converged saddles that lead to the products, and those were at most 0.5 eV lower.", "As a test of the program alone, VASP made r²SCAN+rVV10 single points on the same structures for 1099 steps of smaller fragments without spin. Its barriers differed from our DFT code's by a mean 0.004 eV (0.6% of their mean size), and by at most 0.03."], "outcome": "The top is a saddle that was converged on DFT's forces, with a negative curvature along its mode. DFT relaxations from its two sides gave the structures before and after it. Those could stop at 0.05 eV/Å, so either may be a shelf and no true minimum.", "top_above_the_reactants_eV": {"rev-vdW-DF2": 0.23, "r²SCAN+rVV10": 0.22, "optB88-vdW": 0.24, "RPBE": 0.21, "range": "0.03 eV, 13% of their mean size (0.02 eV without RPBE)"}, "reaction_energy_eV": {"rev-vdW-DF2": -1.03, "r²SCAN+rVV10": -1.15, "optB88-vdW": -0.87, "RPBE": -0.71, "range": "0.44 eV, 47% of their mean size (0.28 eV without RPBE)", "signs": "agree"}, "rates": {"about": "By transition-state theory, at kT/h over the highest in free energy of the top and the two sides, with no tunnelling, diffusion or count of equivalent paths. Where two fragments meet, a constant is per site, and is to be multiplied by both coverages. The adsorbate's atoms vibrate harmonically on a rigid slab, with imaginary modes and those under 50 cm⁻¹ raised to that, which understates the entropy of what is loosely bound.", "°C": [200, 300, 400], "forward": {"rev-vdW-DF2_zero_point_change_to_the_top_eV": -0.04, "rev-vdW-DF2_prefactor_over_the_top_at_300_°C_per_s": "1.3e+13", "log10_rate_constant_per_s": {"rev-vdW-DF2": [11.0, 11.5, 11.7], "r²SCAN+rVV10": [11.2, 11.6, 11.8], "optB88-vdW": [11.0, 11.4, 11.7], "RPBE": [11.3, 11.7, 11.9], "range": [0.3, 0.3, 0.2], "range_without_RPBE": [0.2, 0.2, 0.1]}}, "backward": {"rev-vdW-DF2_zero_point_change_to_the_top_eV": -0.02, "rev-vdW-DF2_prefactor_over_the_top_at_300_°C_per_s": "5.8e+12", "log10_rate_constant_per_s": {"rev-vdW-DF2": [-0.5, 1.9, 3.5], "r²SCAN+rVV10": [-1.6, 0.9, 2.7], "optB88-vdW": [1.1, 3.2, 4.6], "RPBE": [3.2, 4.9, 6.1], "range": [4.8, 4.0, 3.4], "range_without_RPBE": [2.7, 2.3, 1.9]}}}, "in_rev-vdW-DF2": {"apart": {"Ta(NH2)Cp2*": "Ta to 1 N and 3 Ta; C to 1 Ta (×2); H to 1 Ta (×2); C to 2 Ta; N to 1 Ta", "Ta(NH2)(Cp)*": "Ta to 2 N and 4 Ta; C to 1 Ta; N to 2 Ta", "(Cp)*": "C to 1 Ta (×2); C to 2 Ta; C to 3 Ta"}, "along_the_path": {"before": {"eV_against_the_top_on_the_structures_mesh": -0.28, "parting_Ta1–C12_Å": 2.29, "bonded": "Ta to 1 N and 3 Ta; C to 1 Ta (×4); H to 1 Ta; C to 2 Ta; N to 1 Ta"}, "top": {"eV_against_the_top_on_the_structures_mesh": 0.0, "parting_Ta1–C12_Å": 2.66, "bonded": "Ta to 1 N and 4 Ta; C to 1 Ta (×4); H to 1 Ta; N to 1 Ta"}, "after": {"eV_against_the_top_on_the_structures_mesh": -1.15, "parting_Ta1–C12_Å": 4.48, "bonded": "Ta to 1 N and 4 Ta; C to 1 Ta (×3); H to 1 Ta; C to 3 Ta; C to 2 Ta; N to 1 Ta"}}, "at_the_top": {"bonds_to_the_slab_Å": {"Ta1–N(s)": [2.08], "Ta1–Ta(s)": [2.84, 3.09, 3.48, 3.64], "C2–Ta(s)": [2.51], "H3–Ta(s)": [2.15], "C14–Ta(s)": [2.35], "C16–Ta(s)": [2.38], "C18–Ta(s)": [2.39], "N22–Ta(s)": [2.18]}, "own_bonds_Å": {"Ta1–C2": 2.37, "Ta1–C4": 2.39, "C2–C4": 1.45, "Ta1–C6": 2.42, "C4–C6": 1.42, "Ta1–C8": 2.44, "C6–C8": 1.42, "Ta1–C10": 2.42, "C2–C10": 1.46, "C8–C10": 1.42, "Ta1–C12": 2.66, "C12–C14": 1.5, "C14–C16": 1.51, "C16–C18": 1.46, "C12–C20": 1.39, "C18–C20": 1.42, "Ta1–N22": 2.21}, "bader_charge_e": -0.65, "bader_charges_e": {"Ta1": 1.44, "C2": -0.35, "C4": -0.17, "C6": -0.14, "C8": -0.13, "C10": -0.18, "C12": -0.15, "C14": -0.29, "C16": -0.3, "C18": -0.22, "C20": -0.03, "N22": -1.26}, "work_function_eV": {"clean": 4.27, "with_it": 3.53}, "d_band_centre_of_the_bonded_atoms_when_clean_eV": 0.89, "largest_move_of_a_slab_atom_Å": 0.15, "wavenumbers_cm-1": "88i 63 76 102 111 131 148 156 167 174 212 224 270 297 303 316 385 457 508 542 560 566 575 594 695 715 748 752 758 765 780 796 806 822 830 845 866 886 893 908 935 943 998 1024 1035 1050 1057 1063 1102 1177 1202 1203 1274 1283 1359 1366 1390 1396 1416 1502 2653 2854 2897 3039 3107 3123 3131 3134 3144 3150 3333 3427", "structure_Å": "Ta1 0.00 0.00 1.44; C2 -2.13 0.94 1.91; H3 -3.07 1.43 1.54; C4 -1.16 1.66 2.70; H5 -0.93 2.72 2.57; C6 -0.61 0.77 3.65; H7 0.17 1.00 4.37; C8 -1.22 -0.51 3.49; H9 -0.99 -1.40 4.06; C10 -2.16 -0.42 2.43; H11 -2.86 -1.19 2.11; C12 2.28 1.19 2.13; H13 1.88 0.37 2.77; C14 3.55 1.03 1.36; H15 4.18 0.17 1.66; C16 4.23 2.37 1.36; H17 5.29 2.46 1.62; C18 3.24 3.28 1.93; H19 3.44 4.32 2.21; C20 2.14 2.54 2.44; H21 1.32 3.00 2.99; N22 0.62 -2.11 1.63; H23 -0.08 -2.79 1.94; H24 1.46 -2.26 2.21; Ta(s) 0.23 0.66 -1.32; Ta(s) -2.20 -1.78 -0.86; Ta(s) -2.41 1.60 -0.50; Ta(s) 1.09 -2.15 -0.50; N(s) 1.53 -0.23 0.05; Ta(s) 3.42 0.09 -0.79; Ta(s) 3.16 3.48 -0.46"}}, "notes": ["Whatever has over nine atoms other than H is in a wider cell than the rest. Each energy is taken against its own cell's clean slab."], "run_times": ["a search for a fragment's poses with the learned potential PET-MAD (192 atoms): 2,081 s on 16 vCPUs (AMD EPYC).", "a search for a step's saddles with the learned potential PET-MAD (192 atoms): 4,018 s on 16 vCPUs (AMD EPYC).", "rev-vdW-DF2 search for a saddle and its ends in our DFT code, with the learned potential PET-MAD choosing the steps (192 atoms): 13,725 s on 16 vCPUs (Intel Xeon).", "rev-vdW-DF2 relaxation of a slab in our DFT code (168 atoms): 202 s on 16 vCPUs (Intel Xeon).", "a run of our DFT code that needed more memory, 2 runs (168 to 192 atoms): 312 to 575 s each on 16 vCPUs (AMD EPYC).", "rev-vdW-DF2 single point on a slab in our DFT code, with a search for lower electronic states, 2 runs (168 to 192 atoms): 890 to 2,620 s each on 32 vCPUs (AMD EPYC, Intel Xeon).", "r²SCAN+rVV10 single point on a slab in our DFT code, with a search for lower electronic states, 2 runs (168 to 192 atoms): 542 to 1,000 s each on 16 vCPUs (AMD EPYC, Intel Xeon).", "optB88-vdW single point on a slab in our DFT code, with a search for lower electronic states, 2 runs (168 to 192 atoms): 256 to 496 s each on 16 vCPUs (AMD EPYC, Intel Xeon).", "RPBE single point on a slab in our DFT code, with a search for lower electronic states, 2 runs (168 to 192 atoms): 214 to 431 s each on 16 vCPUs (Intel Xeon).", "rev-vdW-DF2 single point on a slab in our DFT code, with a search for lower electronic states (168 atoms): 192 s on 16 vCPUs (AMD EPYC).", "searches for saddles and their ends with a learned potential, and not DFT (192 atoms): 38 s on one shared H100.", "rev-vdW-DF2 force constants of an adsorbate by finite differences in our DFT code, 4 runs (192 atoms): 5,296 to 14,318 s each on 16 vCPUs (Intel Xeon)."]}